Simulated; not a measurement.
{"formula": "Cs2AgIrCl6", "space_group": "Fm-3m", "property": "refractive index and optical absorption", "method": {"name": "r²SCAN+rVV10 by independent particles, moved to HSE06's gap, without excitons, local fields, phonons or spin–orbit coupling", "program": "dft", "known_error": "In our tests on 54 crystals with direct gaps over 1.2 eV, it missed the refractive index measured below the gap by 3% on average, while Abbe numbers were about a quarter too high, and absorption near the edge was often only half the measured."}, "notes": ["The onsets share the error of HSE06's gap. We have no test on such crystals, and in our tests on nine compounds of Pd, Pt or Ir without moments, none an oxide, fluoride or chloride, HSE06 missed the measured gap by 0.3 eV on average, either way.", "The remaining notes are on the crystal's structure and ground state.", "r²SCAN+rVV10 puts Cu's and Ag's filled d levels too high, so such a compound's gap is typically 1 to 2 eV too narrow, and can close.", "With spin–orbit coupling a gap in r²SCAN+rVV10 is usually too narrow, so it needn't be nearer the real one than the gap without."], "caution": "Some of these results are doubtful; see the notes after them.", "values": {"refractive_index_at_long_wavelengths": 2.02, "electronic_permittivity": 4.09, "refractive_index_at_589_nm": 2.1, "abbe_number": null, "onset_of_direct_absorption_at_1_per_μm_eV": 3.86, "onset_above_band_gap_eV": 1.68, "onset_of_direct_absorption_at_10_per_μm_eV": 4.11, "direct_absorption_at_589_nm_per_μm": 0, "efficiency_of_an_ideal_solar_cell_0.5_μm_thick_by_direct_absorption_percent": 3.0}, "structure": {"cell": {"a": 10.118}, "sites": [["Cs", "8c", 0.25, 0.25, 0.25], ["Ag", "4a", 0, 0, 0], ["Ir", "4b", 0.5, 0.5, 0.5], ["Cl", "24e", 0.2655, 0, 0]], "relaxed_in": "r²SCAN+rVV10", "starting_structure": "a calculated one from the Open Quantum Materials Database"}, "ground_state": {"method": "r²SCAN+rVV10", "program": "dft", "energy_above_hull_meV_per_atom": 0, "magnetic_order": "none"}, "notes_on_the_results": {"notes": ["Every transition is moved up by 1.13 eV, which makes the least direct gap 2.18 eV, as in HSE06. That is also its band gap.", "The transition across r²SCAN+rVV10's least direct gap, at X, is forbidden or nearly so: its Kane energy 2|p|²/m is under 0.01 eV. The first transition at that point whose mean Kane energy is 1 eV or more lies 2.16 eV higher.", "Direct absorption that is under 1 per μm, but can still matter in a thick piece, begins at the least direct gap of 2.18 eV.", "Up to 9 eV, the mean ε₂, smoothed by 0.1 eV, has peaks of 6.1 at 4.3 eV, 2.0 at 6.8 eV and 2.9 at 8.3 eV.", "The index rises by 0.0746 from 656 to 486 nm, for an Abbe number of 14.8, which doesn't count, since the crystal absorbs at or near those wavelengths.", "Sunlight (AM1.5G) offers 11.0 mA/cm² above the band gap of 2.18 eV, of which a film 500 nm thick on a mirror, with no reflection at its front, absorbs 1.8. With only the radiative loss of a perfect absorber with that gap, a film's efficiency would be 3.0%. That is as uncertain as the absorption near the edge.", "The shift exceeds the gap that it corrects, so the strength of the absorption near the edge is uncertain. If p, d or f levels of Ir form a band edge, spin–orbit coupling mixes them, which can brighten a weak or forbidden transition, though not one that parity forbids.", "Spin–orbit coupling, which is left out, narrows the least direct gap by 0.16 eV, and may move the onsets by as much. The absorption at 589 nm could then be much stronger."]}, "run_times": {"this_property": ["HSE06 single point (10 atoms, 4×4×4 k-mesh): 14 s on 16 vCPUs (Intel Xeon).", "r²SCAN+rVV10 single point with independent-particle optics (10 atoms, 4×4×4 k-mesh, 101 bands, k·p interpolation between the k-points): 32 s on 4 vCPUs (Intel Xeon).", "r²SCAN+rVV10 single point with independent-particle optics (10 atoms, 4×4×4 k-mesh, 1 k-point for the optics, 21 empty bands): 22 s on 4 vCPUs (Intel Xeon).", "Together these used 7.3 vCPU-minutes."]}}